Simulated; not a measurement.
{"formula": "Na2CrSbTe4", "space_group": "P2/m", "property": "magnetic ground state among collinear orders", "method": {"name": "r²SCAN+rVV10", "program": "dft", "known_error": "On insulators without a U in our tests, it told rightly whether a magnet has a net moment or is an antiferromagnet in 124 of 135, missed measured ordered moments by 0.4 μB on average, and gave an order to 9 of 22 that really have none. Its competing phases and elements may have used any of our builds. Put on one zero, their energies agreed within 0.13 meV per atom in nine of ten, but about one magnetic run in fifty ended in another state."}, "notes": ["The moments are spins alone, and a site's is that within a sphere whose radius is about 0.4 of its atom's shortest bond.", "A label such as Te1 counts that element's sites, in the structure's order.", "The values with spin–orbit coupling rest on a further run, with no atom moved and the spins started along c. All the others leave it out."], "caution": "Some of these results are doubtful; see the notes after them.", "structure": {"cell": {"a": 7.307, "b": 4.209, "c": 7.822, "beta": 107.98}, "sites": [["Na", "1a", 0, 0, 0], ["Na", "1e", 0.5, 0.5, 0], ["Cr", "1f", 0, 0.5, 0.5], ["Sb", "1g", 0.5, 0, 0.5], ["Te", "2m", 0.2149, 0, 0.71], ["Te", "2n", 0.2355, 0.5, 0.2759]], "relaxed_in": "r²SCAN+rVV10", "starting_structure": "a calculated one from the Alexandria database"}, "values": {"magnetic_order": "ferromagnetic", "kind_of_order_is_decided_in_this_method": false, "net_moment_μB_per_formula_unit": 3.0, "magnetisation_T": 0.15, "site_moments_μB": {"Cr": 3.25, "Te1": -0.11, "Te2": -0.06}, "with_spin_orbit": {"sizes_of_spin_moments_μB": {"Cr": 3.26}, "net_spin_moment_μB_per_formula_unit": 3.02}, "without_it_on_the_same_k_points": {"sizes_of_spin_moments_μB": {"Cr": 3.25}, "net_spin_moment_μB_per_formula_unit": 3.0}, "list_of_orders": [{"order": "parallel spins", "energy_meV_per_magnetic_atom": 0}, {"order": "spins opposed in none of the Cr–Cr pairs at 4.21 Å, none at 7.31 Å and all at 7.82 Å", "energy_meV_per_magnetic_atom": 0.5}, {"order": "spins opposed in none of the Cr–Cr pairs at 4.21 Å, all at 7.31 Å and all at 7.82 Å", "energy_meV_per_magnetic_atom": 5.6}, {"order": "spins opposed in none of the Cr–Cr pairs at 4.21 Å, all at 7.31 Å and none at 7.82 Å", "energy_meV_per_magnetic_atom": 6.3}, {"order": "spins opposed in all of the Cr–Cr pairs at 4.21 Å, none at 7.31 Å and none at 7.82 Å", "energy_meV_per_magnetic_atom": 34}]}, "ground_state": {"method": "r²SCAN+rVV10", "program": "dft", "energy_above_hull_meV_per_atom": 37}, "notes_on_the_results": {"notes": ["By their coarse meshes of k-points, the list's energies can be several meV off.", "The magnetic order is undecided, since the lowest states are too close to rank with confidence. One of them has opposed spins and no net moment, and the values are for another.", "This is the lowest state found from nine collinear starts. The list's distances and energies, per Cr, are from rougher runs with fewer k-points, on the structure relaxed from parallel spins. With the full k-points, and relaxed only where that promised a gain, the best other state lies 0.8 meV per Cr higher. The gap depends on the order: in r²SCAN+rVV10 and on the same k-points, another state, with opposed spins and no net moment, has a gap of 0.39 eV. The list leaves out further states, from +15.1 up.", "Calculated moments can open a gap as narrow as this crystal's in one that is really a metal, as r²SCAN's do in TaSe₂, though a real gap may also be wider."]}}